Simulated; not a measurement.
{"material": "amorphous SiO₂/largely crystalline HfO₂ with an oxide layer of 75% Li and 25% Th", "family": "dipole layers between amorphous silica and largely crystalline hafnia", "design": {"dopant": "Th", "codopant": "Li", "share": 75}, "added_cations_1e14_per_cm2": {"Li": 5.44, "Th": 1.81}, "method": "Learned potentials made this structure. NEP89 quenched the two films, and PET-MAD relaxed them, and then, with every mass set to 25 u, melted the middle of the stack at 5000 K, held it at 3200 K for 4.5 ps, cooled it to 1400 K in 9 ps and then to 100 K, and relaxed it. r²SCAN at 500 eV (PAW, Γ point, dipole correction) then relaxed it for up to 12 steps, towards 0.12 eV/Å. Atoms tagged 0 stayed where the potentials put them, and those tagged 2 moved as one body. The undoped stacks' and crystalline oxides' values were calculated beforehand in the DFT code, with the same PAW files. A threshold shift is the vacuum step of a blank, which is the same stack with a layer of HfO₂, less this stack's.", "check_against_measurements": "This method missed its check: for six elements, differences between mean shifts were 0.32 V off, where 0.25 was allowed and predicting no change gives 0.44. That supports a large change's direction, and not its size. The other quantities are unchecked. No measured shift was compared for Li. No measured shift was compared for Th.", "limits": "There is no silicon channel, gate metal or fixed charge, and the layer was put at the interface by hand. The potentials have no explicit long-range electrostatics. PET-MAD's energies favour large dipoles more than r²SCAN's do, so it probably exaggerates differences between layers. The slab's free faces can set its gap. The melt's height is fixed by an assumed volume for each oxide, which the added thickness mostly repeats.", "note": "This is one small glass. Its step scatters from glass to glass by 0.6 to 1.2 V, depending on the layer, so only the mean of many is a prediction. A state's shares are as the DFT code divides it among the atoms, and another division would give other shares.", "zero_of_the_shifts": "The blank only adds HfO₂ to HfO₂, which should shift nothing, yet its vacuum step lies 0.26 ± 0.05 V from that of the stack with no layer, for an unknown cause. So the zero of these shifts is unsure by about that much, and those from the blank were mostly more negative than the measured ones.", "threshold_shift_of_all_cells_V": {"mean": -0.895, "standard_error": 0.072, "cells": 128, "mean_from_the_stack_with_no_layer": -0.631}, "r2SCAN": {"vacuum_step_hafnia_less_silica_eV": -1.332, "slab_gap_eV": 3.974, "highest_filled_state_shares": {"O": 0.95, "Si": 0.05, "Hf": 0.0, "Th": 0.0, "Li": 0.01}, "lowest_empty_state_shares": {"O": 0.39, "Si": 0.0, "Hf": 0.59, "Th": 0.01, "Li": 0.0}, "threshold_shift_V": 0.785, "largest_force_left_eV_per_angstrom": 0.401, "dopants": {"Li": {"effective_coordination_number": 3.08, "oxygen_bond_angstrom": 1.917, "share_of_its_oxygens_on_Si": 0.84, "share_of_its_oxygens_on_Hf": 0.58}, "Th": {"effective_coordination_number": 6.26, "oxygen_bond_angstrom": 2.377, "share_of_its_oxygens_on_Si": 0.36, "share_of_its_oxygens_on_Hf": 0.79}}, "Si_O_Si_bridges": 40, "oxygens_on_one_Si": 16, "O_O_bonds": 0}, "structure_from_the_learned_potentials": {"cell_angstrom": [10.5, 10.5, 28.0], "elements": "O O Si Si O O O O O Si O O O Si Si Si O O Si O Si O O Si O Si O Si O O O O O O O Si Si O Si O Si Si Si O O O Si Si O Si O O O O Si O O Si O O O O O O Si O O O O O Si O Hf O O O O Hf Hf Hf O O O O O Hf O Hf O Hf O O O O Hf Hf O O Hf O O O Hf Hf Hf O O O O Hf O O Hf O O Hf Hf O O O O O O O O Hf O Hf O O O O Hf O O O Hf Hf O Hf O O Hf O Th O Li O O O O O Li Li O Li Th Li Li", "tags": "010111000101001111101011001110110110000000100001010000011011101101010011221212221111212121112222121211121222112221121122122111121112122122211212111111111111111", "positions_angstrom": [[4.548, 9.423, 6.266], [9.402, 3.426, 9.582], [1.286, 8.733, 8.875], [0.759, 0.908, 9.904], [2.768, 1.134, 13.093], [4.136, 2.23, 11.089], [8.358, 1.677, 8.436], [8.595, 7.397, 7.73], [8.01, 4.345, 7.541], [4.582, 5.352, 9.956], [7.079, 8.586, 5.776], [9.834, 0.867, 10.743], [4.397, 6.359, 8.653], [4.321, 5.8, 7.156], [5.63, 5.692, 12.942], [2.08, 5.024, 11.6], [8.97, 6.157, 9.966], [8.703, 4.339, 11.759], [9.615, 4.749, 10.483], [0.946, 1.65, 8.418], [9.729, 6.46, 8.482], [2.76, 8.645, 8.188], [5.998, 1.429, 9.694], [3.792, 0.53, 14.223], [8.089, 6.135, 5.55], [7.242, 4.876, 6.197], [10.122, 2.114, 16.573], [4.702, 2.443, 9.575], [4.986, 7.055, 13.503], [6.336, 0.711, 5.294], [5.417, 5.782, 11.284], [3.061, 4.979, 10.333], [6.229, 2.314, 7.334], [7.184, 5.572, 13.394], [4.957, 4.396, 13.652], [0.662, 1.818, 6.807], [0.393, 9.435, 6.2], [3.767, 2.085, 8.268], [6.037, 2.273, 5.736], [2.039, 2.406, 6.232], [8.977, 3.139, 8.005], [6.831, 1.205, 8.334], [9.114, 0.34, 12.169], [0.237, 0.528, 5.901], [6.647, 10.227, 7.713], [4.456, 2.57, 5.595], [3.451, 2.866, 6.851], [7.654, 9.46, 16.038], [1.895, 8.942, 5.758], [2.726, 2.197, 11.92], [9.952, 2.892, 6.722], [6.951, 3.549, 5.224], [3.434, 4.455, 7.133], [9.718, 8.455, 5.607], [8.378, 7.651, 6.142], [4.246, 9.544, 13.738], [1.631, 1.889, 10.818], [3.227, 8.516, 6.614], [9.853, 0.627, 13.647], [0.595, 4.99, 11.036], [7.795, 1.252, 12.251], [3.613, 6.975, 6.286], [9.362, 3.97, 14.171], [5.262, 3.958, 9.445], [6.135, 9.835, 6.216], [10.323, 5.137, 7.942], [0.512, 7.299, 9.052], [7.644, 8.845, 14.549], [0.296, 9.447, 7.813], [5.799, 5.492, 6.59], [8.735, 5.112, 13.216], [1.344, 9.869, 10.034], [1.306, 0.173, 21.246], [5.14, 8.927, 20.767], [2.244, 7.168, 15.264], [10.437, 0.177, 22.719], [1.044, 7.265, 19.082], [9.142, 1.923, 22.346], [1.305, 7.173, 21.245], [9.142, 8.922, 22.349], [3.303, 3.716, 15.735], [5.271, 2.017, 17.112], [3.413, 5.846, 17.754], [9.132, 0.412, 18.583], [5.186, 7.176, 22.725], [5.204, 5.251, 18.554], [7.997, 0.173, 22.774], [2.367, 4.036, 17.421], [2.417, 1.923, 20.962], [10.059, 5.373, 18.726], [6.376, 9.044, 16.953], [8.931, 8.701, 16.722], [10.438, 7.176, 22.719], [7.997, 3.674, 22.773], [3.89, 8.922, 22.35], [6.554, 7.173, 21.251], [7.944, 0.54, 15.948], [10.39, 5.429, 20.762], [9.065, 2.128, 14.901], [7.665, 1.924, 20.963], [3.746, 0.062, 18.902], [1.04, 0.058, 19.071], [4.418, 1.932, 18.869], [1.305, 3.673, 21.245], [2.054, 7.194, 17.244], [7.997, 7.172, 22.776], [5.186, 0.175, 22.723], [7.666, 5.424, 20.962], [2.974, 0.337, 15.597], [2.4, 10.361, 17.396], [7.668, 8.923, 20.963], [5.186, 3.675, 22.725], [3.889, 5.423, 22.351], [0.916, 8.989, 17.01], [7.345, 2.914, 15.577], [3.89, 1.922, 22.352], [5.219, 9.079, 18.597], [3.722, 3.778, 18.918], [10.391, 8.928, 20.762], [5.139, 5.428, 20.768], [1.034, 3.757, 19.139], [10.437, 3.675, 22.717], [2.745, 3.674, 22.773], [5.83, 4.846, 16.761], [6.011, 7.164, 18.997], [0.159, 1.915, 18.556], [6.271, 3.54, 19.172], [6.555, 0.172, 21.252], [6.267, 0.32, 19.12], [9.08, 3.593, 18.55], [0.828, 5.427, 17.114], [2.745, 0.173, 22.774], [3.018, 7.844, 13.634], [10.39, 1.928, 20.76], [2.419, 8.924, 20.959], [2.202, 1.938, 17.779], [9.142, 5.423, 22.347], [6.554, 3.674, 21.251], [5.139, 1.929, 20.767], [5.33, 3.356, 15.433], [1.352, 8.813, 13.223], [2.744, 7.173, 22.772], [10.011, 8.955, 18.55], [2.417, 5.424, 20.961], [7.53, 2.004, 17.827], [9.093, 9.215, 12.126], [7.498, 7.369, 17.663], [3.544, 8.582, 17.525], [5.037, 1.571, 14.281], [2.466, 6.206, 12.59], [9.012, 7.068, 18.692], [2.362, 3.672, 12.509], [9.193, 7.54, 11.306], [6.056, 1.554, 12.656], [9.554, 6.528, 13.196], [3.089, 4.597, 14.065], [9.991, 8.544, 14.171], [5.935, 8.621, 13.848], [8.351, 2.319, 10.773]]}, "structure_after_r2SCAN": {"cell_angstrom": [10.5, 10.5, 28.0], "elements": "O O Si Si O O O O O Si O O O Si Si Si O O Si O Si O O Si O Si O Si O O O O O O O Si Si O Si O Si Si Si O O O Si Si O Si O O O O Si O O Si O O O O O O Si O O O O O Si O Hf O O O O Hf Hf Hf O O O O O Hf O Hf O Hf O O O O Hf Hf O O Hf O O O Hf Hf Hf O O O O Hf O O Hf O O Hf Hf O O O O O O O O Hf O Hf O O O O Hf O O O Hf Hf O Hf O O Hf O Th O Li O O O O O Li Li O Li Th Li Li", "tags": "010111000101001111101011001110110110000000100001010000011011101101010011221212221111212121112222121211121222112221121122122111121112122122211212111111111111111", "positions_angstrom": [[4.548, 9.423, 6.266], [9.33, 3.342, 9.617], [1.286, 8.733, 8.875], [0.718, 0.918, 9.903], [2.664, 1.108, 13.022], [4.085, 2.214, 11.061], [8.358, 1.677, 8.436], [8.595, 7.397, 7.73], [8.01, 4.345, 7.541], [4.57, 5.34, 9.941], [7.079, 8.586, 5.776], [9.808, 0.879, 10.785], [4.397, 6.359, 8.653], [4.321, 5.8, 7.156], [5.577, 5.705, 12.88], [2.046, 5.004, 11.55], [8.87, 6.274, 10.052], [8.744, 4.385, 11.66], [9.641, 4.792, 10.302], [0.946, 1.65, 8.418], [9.648, 6.551, 8.626], [2.76, 8.645, 8.188], [5.98, 1.406, 9.686], [3.704, 0.517, 14.133], [8.089, 6.135, 5.55], [7.242, 4.876, 6.197], [9.912, 2.123, 16.469], [4.699, 2.436, 9.578], [4.884, 7.023, 13.491], [6.336, 0.711, 5.294], [5.394, 5.855, 11.23], [3.05, 4.948, 10.3], [6.229, 2.314, 7.334], [7.145, 5.604, 13.28], [4.906, 4.374, 13.512], [0.662, 1.818, 6.807], [0.393, 9.435, 6.2], [3.767, 2.085, 8.268], [6.037, 2.273, 5.736], [2.039, 2.406, 6.232], [8.977, 3.139, 8.005], [6.831, 1.205, 8.334], [9.198, 0.336, 12.239], [0.237, 0.528, 5.901], [6.647, 10.227, 7.713], [4.456, 2.57, 5.595], [3.451, 2.866, 6.851], [7.502, 9.46, 15.882], [1.895, 8.942, 5.758], [2.676, 2.196, 11.873], [9.952, 2.892, 6.722], [6.951, 3.549, 5.224], [3.434, 4.455, 7.133], [9.718, 8.455, 5.607], [8.378, 7.651, 6.142], [4.173, 9.538, 13.64], [1.57, 1.935, 10.775], [3.227, 8.516, 6.614], [9.993, 0.511, 13.69], [0.577, 5.034, 10.983], [7.99, 1.399, 12.556], [3.613, 6.975, 6.286], [9.263, 3.963, 14.094], [5.268, 3.95, 9.448], [6.135, 9.835, 6.216], [10.214, 5.088, 8.396], [0.512, 7.299, 9.052], [7.575, 8.795, 14.424], [0.296, 9.447, 7.813], [5.799, 5.492, 6.59], [8.701, 5.127, 13.124], [1.324, 9.887, 10.016], [1.079, 0.224, 21.094], [4.914, 8.978, 20.615], [1.888, 7.373, 15.118], [10.211, 0.227, 22.567], [0.852, 7.312, 18.934], [8.916, 1.973, 22.195], [1.078, 7.224, 21.093], [8.916, 8.972, 22.197], [3.161, 3.762, 15.587], [5.123, 2.059, 16.947], [3.235, 5.89, 17.519], [8.941, 0.447, 18.457], [4.959, 7.226, 22.573], [5.003, 5.301, 18.376], [7.771, 0.223, 22.623], [2.164, 4.083, 17.235], [2.191, 1.974, 20.811], [9.847, 5.39, 18.568], [6.176, 9.104, 16.77], [8.728, 8.721, 16.663], [10.212, 7.226, 22.568], [7.771, 3.724, 22.622], [3.664, 8.972, 22.198], [6.328, 7.224, 21.099], [7.796, 0.541, 15.769], [10.164, 5.479, 20.61], [8.911, 2.1, 14.711], [7.439, 1.974, 20.811], [3.586, 0.138, 18.737], [0.853, 0.102, 18.939], [4.259, 2.015, 18.706], [1.079, 3.724, 21.094], [1.849, 7.243, 17.12], [7.77, 7.223, 22.624], [4.96, 0.225, 22.572], [7.44, 5.475, 20.81], [2.876, 0.318, 15.499], [2.211, 10.407, 17.286], [7.442, 8.973, 20.811], [4.96, 3.725, 22.574], [3.663, 5.473, 22.2], [0.711, 9.054, 16.873], [7.206, 2.915, 15.431], [3.664, 1.972, 22.2], [5.036, 9.134, 18.433], [3.518, 3.844, 18.73], [10.164, 8.978, 20.611], [4.913, 5.478, 20.616], [0.842, 3.821, 18.98], [10.211, 3.725, 22.566], [2.518, 3.724, 22.622], [5.693, 4.893, 16.616], [5.804, 7.214, 18.836], [-0.02, 1.968, 18.407], [6.039, 3.554, 19.012], [6.328, 0.223, 21.1], [6.08, 0.381, 18.964], [8.881, 3.619, 18.425], [0.632, 5.478, 16.955], [2.519, 0.223, 22.622], [2.91, 7.872, 13.535], [10.164, 1.978, 20.609], [2.192, 8.974, 20.807], [2.008, 1.988, 17.617], [8.915, 5.473, 22.196], [6.327, 3.724, 21.099], [4.912, 1.979, 20.616], [5.202, 3.389, 15.314], [1.287, 8.759, 12.926], [2.518, 7.223, 22.621], [9.811, 9.007, 18.428], [2.191, 5.474, 20.809], [7.369, 2.006, 17.658], [8.984, 9.253, 12.128], [7.325, 7.397, 17.522], [3.333, 8.61, 17.443], [4.946, 1.552, 14.187], [2.446, 6.151, 12.571], [8.817, 7.083, 18.583], [2.293, 3.656, 12.47], [8.844, 7.534, 11.48], [6.146, 1.454, 12.793], [9.514, 6.542, 13.192], [3.007, 4.629, 13.946], [10.043, 8.537, 14.152], [5.85, 8.568, 13.777], [8.516, 2.545, 11.082]]}, "run_times": ["melt and quench of 2 cells with the learned potential PET-MAD, 64 runs (159 atoms): 2,558 to 6,768 s each on 4 vCPUs (AMD EPYC, Intel Xeon).", "r²SCAN relaxation, 128 runs (159 atoms): 116 to 1,027 s each on 16 vCPUs (AMD EPYC, Intel Xeon).", "HSE06 single point, 4 runs (159 atoms): 545 to 753 s each on 16 vCPUs (Intel Xeon)."]}